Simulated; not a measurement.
{"formula": "LiCuPtO4", "space_group": "Imma", "property": "electric field gradients and quadrupole couplings", "method": {"name": "r²SCAN+U (U = 3 eV on Cu)", "program": "dft", "known_error": "In our tests on 74 crystals, none a known magnet or with a U, 83 quadrupole couplings lay typically 10% from the measured ones, but small ones can be far off, and in four salts with nearly degenerate d orbitals Fe's Mössbauer splittings were mostly 1.6 to 3 times too large."}, "notes": ["The gradients are for atoms at rest. Vzz is the tensor's principal value of largest size. A coupling is the size of eQVzz/h, for the isotope's tabulated quadrupole moment Q (Stone, IAEA, INDC(NDS)-0833, 2021). A site's number counts its element's sites in the structure's order.", "Spin–orbit coupling is left out, which can move the gradients at and beside Pt. In our tests it moved some heavy elements' by next to nothing, and Bi's in Bi₂Se₃ by over half.", "The gradients are those of the magnetic state, whose order, uneven filling of the orbitals or slight distortion can give a site a gradient or an asymmetry that the structure's symmetry forbids. Where it makes a site's atoms differ, the largest is given. An NQR line leaves out the hyperfine field of that order, which would split it.", "The remaining notes are on the crystal's structure and ground state.", "r²SCAN+U can choose the wrong magnetic order, or give one to a crystal that really has none."], "caution": "Some of these results are doubtful; see the notes after them.", "values": {"sites": {"Li": {"Vzz_1e21_V_per_m2": 0.04}, "Cu": {"Vzz_1e21_V_per_m2": -14.1, "asymmetry": 0.16, "Vzz_axis": "at 88° to its shortest bond (to O)", "isotope": "63Cu", "quadrupole_coupling_size_MHz": 75.3, "highest_NQR_line_MHz": 37.8}, "Pt": {"Vzz_1e21_V_per_m2": null}, "O1": {"Vzz_1e21_V_per_m2": -6.2, "asymmetry": 0.88, "isotope": "17O", "quadrupole_coupling_size_MHz": 3.84, "highest_NQR_line_MHz": 1.04}, "O2": {"Vzz_1e21_V_per_m2": -8.96, "asymmetry": 0.83, "isotope": "17O", "quadrupole_coupling_size_MHz": 5.55, "highest_NQR_line_MHz": 1.51}}}, "structure": {"cell": {"a": 5.625, "b": 6.068, "c": 9.005}, "sites": [["Li", "4e", 0, 0.25, 0.6565], ["Cu", "4c", 0.25, 0.25, 0.25], ["Pt", "4a", 0, 0, 0], ["O", "8h", 0, 0.0384, 0.2201], ["O", "8i", 0.2264, 0.25, 0.9788]], "relaxed_in": "r²SCAN+U (U = 3 eV on Cu)", "starting_structure": "a calculated one from the Alexandria database"}, "ground_state": {"method": "r²SCAN+U", "program": "dft", "energy_above_hull_meV_per_atom": 11, "magnetic_order": "ferrimagnetic"}, "notes_on_the_results": {"notes": ["In 10²¹ V/m², Vzz comes out as −6.99 (asymmetry 0.63) at Pt. That isn't given as a value, since it's what is left of large parts that cancel, on which our codes have disagreed.", "By Löwdin's projections, Cu's d orbitals hold 9.27 electrons, and dxy + dx²−y² − (dxz + dyz)/2 − dz² is −0.64, with z along the axis of Vzz. These counts move charge from anions to cations, so they compare only between sites with like neighbours, and to about 0.03 electron. A positive imbalance makes Vzz more positive, but uneven p orbitals, which aren't counted, often outweigh it.", "At Li, O1 and O2, a coarser mesh of k-points may change the gradient by up to a quarter, or by 0.04 × 10²¹ V/m² where it is small.", "At Li the asymmetry comes out as 0.45, and 7Li's coupling and highest NQR line as 0.034 and 0.018 MHz. Only Vzz is given as a value, and it shows only that the gradient is near zero, since in a metal so small a one may be mostly the k-mesh's noise.", "Where the asymmetry is near 1, Vzz's sign and axis say little.", "The remaining notes are on the crystal's structure and ground state.", "The electrons with a U may settle in several states, and this is the lowest that a search found in this cell.", "The crystal comes out as a metal with its U, which suits insulators: a U favours moments, and an order of charges or orbitals that would open a gap can be missed."]}, "run_times": {"this_property": ["r²SCAN+U single point with electric field gradients, 2 runs (14 atoms, spin-polarised): 39 s (576 k-points) and 54 s (1,296 k-points) on 16 vCPUs (Intel Xeon).", "r²SCAN+U single point (14 atoms, 576 k-points, spin-polarised): 36 s on 16 vCPUs (Intel Xeon).", "Together these used 34 vCPU-minutes."]}}